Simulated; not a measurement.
{"material": "amorphous AlN on Ge₇Sn", "family": "amorphous insulators on silicon, germanium and other cubic channels", "design": {"channel": "Ge7Sn", "host": "Al", "guest": null, "share": 0.2, "nitrogen": 1}, "what": "one periodic stack of amorphous AlN and Ge₇Sn(001), with two interfaces", "formula": "Al95Sn12Ge76N105O", "method": "A stack is periodic, with two abrupt interfaces on Ge₇Sn(001), and has no native oxide, interlayer, hydrogen or fixed charge. The insulator has just enough extra anions to take the electrons of the faces' cut bonds. The channel is an unstrained, ordered cell of eight atoms, and not a random alloy. The insulator was melted and quenched between the faces by the learned potential PET-MAD, with every mass set to 25 u, under restraints that keep the channel whole, its back bonds free of anions, the anions apart and the film unpolarised. Then r²SCAN relaxed it for up to about eight steps at one k-point, with the channel's inner planes held, and lined up the two sides by the potentials at their atoms. The insulator's edges are medians over 6 cells of the glass alone, which PET-MAD quenched and r²SCAN relaxed. They are from PBE0 with 1/ε∞ of exact exchange, in one snapshot of PET-MAD's zero-point and 300 K vibrations. The channel's edges are HSE06's at r²SCAN's lattice, with the valence edge raised as spin–orbit coupling raises r²SCAN's. The code is our DFT code, but for the channel's lattice and spin–orbit shift and the glass's ε∞, which are VASP's.", "check_against_measurements": {"summary": "This method failed its check, against internal photoemission from one group on 12 channels and photoemission from seven groups on silicon. Between channels, a change in the insulator's conduction edge over the channel's valence edge was 0.68 eV off (root mean square), where 0.5 was allowed and predicting no change gives 0.70. A change of insulator was 0.69 eV off for electrons, against 0.64, and 0.87 for holes, against 0.92. Without silica, both were about twice as far off as predicting no change. Against internal photoemission, the conduction edges of insulators other than silica lay 0.5 eV too low on silicon, on average, and 0.5 eV too high on germanium. Barriers for holes were 0.7 eV too high on average, and Al₂O₃'s and HfO₂'s on silicon 0.9 to 2.3 eV too high. Nine of the alloy channels weren't compared, SiGe among them. The channel's gap, which the barrier for electrons subtracts, is unchecked, as are the density, the permittivity and the bonds.", "properties": {}}, "caveats": ["The potential feels no long-range field, and it sets where the ions near the interface end up, and so the interface's dipole. Melting eight pairs again in r²SCAN moved their mean barriers by up to 0.7 eV, and the standard errors leave that out.", "A stack has a gap if r²SCAN gives it over 0.3 eV at its one k-point. The others are averaged in, and the mean is unsound if they are the majority.", "By our own rule, a cell is partly crystallised if its cations' strongest Bragg peak is over half a perfect crystal's. Glassy ones have 0.15 to 0.4 of it, and some lie between.", "The hybrid's gaps of these glasses can miss those of real films by about 2 eV either way. Silica's is 9.9 eV against a measured 8.9 (Afanas'ev and Stesmans, 2000)."], "caution": "Some of these results are doubtful; see the notes after them.", "this_stack": {"electron_barrier_ev": null, "hole_barrier_ev": null, "r2scan_gap_at_one_k_point_ev": 0.029}, "mean_of_all_stacks": {"electron_barrier_ev": null, "hole_barrier_ev": null, "percent_with_a_gap": 0.0}, "partly_crystallised": false, "strongest_bragg_peak_of_the_cations": 0.359, "mean_atom_of_the_channel_faces": {"bonds_to_insulator_anions": 1.562, "bonds_to_insulator_cations": 0.188, "bonds_along_the_face": 0.25, "share_with_under_four_bonds": 0.188}, "largest_force_left_ev_angstrom": 0.101, "quench_ps": 13.8, "structure_from_learned_potential": {"lattice_angstrom": [[11.592, 0.0, 0.0], [0.0, 11.592, 0.0], [0.0, 0.0, 34.137]], "sites_fractional": [["Ge", 0.1102, 0.0255, 0.4317], ["Ge", 0.2846, 0.2903, 0.4319], ["Ge", 0.9515, 0.462, 0.4449], ["Ge", 0.2497, 0.8049, 0.4236], ["Ge", 0.5563, 0.058, 0.4305], ["Ge", 0.7582, 0.2593, 0.4271], ["Ge", 0.4813, 0.4065, 0.4274], ["Ge", 0.6932, 0.7395, 0.4209], ["Ge", 0.1196, 0.3776, 0.3922], ["Sn", 0.3778, 0.1347, 0.3859], ["Ge", 0.1252, 0.8863, 0.3737], ["Sn", 0.391, 0.5967, 0.3944], ["Ge", 0.6358, 0.3619, 0.3792], ["Sn", 0.8881, 0.0948, 0.3982], ["Ge", 0.6217, 0.8989, 0.3821], ["Sn", 0.8748, 0.6236, 0.3926], ["Ge", 0.0051, 0.2435, 0.3467], ["Ge", 0.2577, 0.0046, 0.3366], ["Ge", 0.9974, 0.7478, 0.3403], ["Ge", 0.2415, 0.4973, 0.3439], ["Ge", 0.505, 0.2521, 0.3375], ["Ge", 0.7576, 0.0005, 0.3407], ["Ge", 0.4982, 0.7533, 0.344], ["Ge", 0.7516, 0.5019, 0.341], ["Ge", 0.125, 0.125, 0.2985], ["Ge", 0.375, 0.375, 0.2985], ["Ge", 0.125, 0.625, 0.2985], ["Ge", 0.375, 0.875, 0.2985], ["Ge", 0.625, 0.125, 0.2985], ["Ge", 0.875, 0.375, 0.2985], ["Ge", 0.625, 0.625, 0.2985], ["Ge", 0.875, 0.875, 0.2985], ["Ge", 0.0041, 0.9959, 0.2575], ["Ge", 0.2459, 0.2541, 0.2575], ["Ge", 0.0041, 0.4959, 0.2575], ["Ge", 0.2459, 0.7541, 0.2575], ["Ge", 0.5041, 0.9959, 0.2575], ["Ge", 0.7459, 0.2541, 0.2575], ["Ge", 0.5041, 0.4959, 0.2575], ["Ge", 0.7459, 0.7541, 0.2575], ["Ge", 0.125, 0.375, 0.2136], ["Sn", 0.375, 0.125, 0.2136], ["Ge", 0.125, 0.875, 0.2136], ["Sn", 0.375, 0.625, 0.2136], ["Ge", 0.625, 0.375, 0.2136], ["Sn", 0.875, 0.125, 0.2136], ["Ge", 0.625, 0.875, 0.2136], ["Sn", 0.875, 0.625, 0.2136], ["Ge", 0.0041, 0.2541, 0.1698], ["Ge", 0.2459, 0.9959, 0.1698], ["Ge", 0.0041, 0.7541, 0.1698], ["Ge", 0.2459, 0.4959, 0.1698], ["Ge", 0.5041, 0.2541, 0.1698], ["Ge", 0.7459, 0.9959, 0.1698], ["Ge", 0.5041, 0.7541, 0.1698], ["Ge", 0.7459, 0.4959, 0.1698], ["Ge", 0.125, 0.125, 0.1287], ["Ge", 0.375, 0.375, 0.1287], ["Ge", 0.125, 0.625, 0.1287], ["Ge", 0.375, 0.875, 0.1287], ["Ge", 0.625, 0.125, 0.1287], ["Ge", 0.875, 0.375, 0.1287], ["Ge", 0.625, 0.625, 0.1287], ["Ge", 0.875, 0.875, 0.1287], ["Ge", 0.0062, 0.9935, 0.0866], ["Ge", 0.245, 0.2616, 0.0858], ["Ge", 0.9956, 0.5113, 0.0871], ["Ge", 0.2589, 0.7441, 0.0859], ["Ge", 0.496, 0.0074, 0.0886], ["Ge", 0.7553, 0.2492, 0.09], ["Ge", 0.5067, 0.4967, 0.0863], ["Ge", 0.747, 0.7626, 0.0848], ["Ge", 0.1351, 0.4062, 0.0462], ["Sn", 0.3777, 0.1373, 0.0396], ["Ge", 0.134, 0.8722, 0.046], ["Sn", 0.4058, 0.6369, 0.0358], ["Ge", 0.6452, 0.378, 0.0485], ["Sn", 0.8928, 0.1392, 0.0424], ["Ge", 0.6452, 0.92, 0.0469], ["Sn", 0.8843, 0.6467, 0.0365], ["Ge", 0.0017, 0.3026, 0.0041], ["Ge", 0.2536, 0.9808, 0.9996], ["Ge", 0.0529, 0.7516, 0.991], ["Ge", 0.247, 0.5232, 0.9932], ["Ge", 0.5665, 0.2277, 0.0051], ["Ge", 0.7271, 0.0788, 0.9943], ["Ge", 0.5117, 0.8275, 0.0025], ["Ge", 0.764, 0.4894, 0.9979], ["N", 0.6333, 0.8576, 0.5302], ["N", 0.6995, 0.956, 0.874], ["Al", 0.0088, 0.652, 0.6723], ["N", 0.6504, 0.1721, 0.4565], ["Al", 0.1173, 0.5671, 0.7651], ["Al", 0.6568, 0.2612, 0.6621], ["Al", 0.5179, 0.3714, 0.5897], ["Al", 0.0326, 0.8357, 0.7228], ["Al", 0.0867, 0.9685, 0.5774], ["Al", 0.8506, 0.6144, 0.7324], ["Al", 0.9031, 0.2145, 0.6418], ["Al", 0.4875, 0.9208, 0.7277], ["Al", 0.3236, 0.9042, 0.8583], ["Al", 0.631, 0.9588, 0.8186], ["Al", 0.9646, 0.3448, 0.7706], ["Al", 0.7834, 0.5642, 0.9097], ["Al", 0.2361, 0.9148, 0.7818], ["Al", 0.6426, 0.0169, 0.5111], ["N", 0.1156, 0.3972, 0.7687], ["N", 0.2411, 0.6107, 0.7386], ["N", 0.2745, 0.4083, 0.8589], ["O", 0.0914, 0.8272, 0.8639], ["Al", 0.6349, 0.1033, 0.7448], ["Al", 0.7109, 0.5767, 0.5809], ["N", 0.4761, 0.2154, 0.8385], ["Al", 0.0867, 0.4031, 0.5208], ["Al", 0.7329, 0.8049, 0.8622], ["N", 0.2422, 0.4634, 0.5106], ["N", 0.7443, 0.0532, 0.9436], ["Al", 0.3, 0.0613, 0.9184], ["Al", 0.2946, 0.7492, 0.7227], ["N", 0.4766, 0.7959, 0.5973], ["N", 0.5555, 0.5263, 0.5986], ["N", 0.0384, 0.8118, 0.6673], ["Al", 0.8367, 0.4442, 0.6856], ["Al", 0.0066, 0.668, 0.5179], ["N", 0.4433, 0.652, 0.5185], ["Al", 0.3751, 0.3546, 0.669], ["N", 0.2366, 0.9282, 0.4573], ["Al", 0.4621, 0.8089, 0.8021], ["N", 0.9186, 0.3926, 0.8222], ["N", 0.0251, 0.7901, 0.9405], ["Al", 0.9948, 0.5224, 0.5962], ["N", 0.7745, 0.8685, 0.6729], ["N", 0.9365, 0.0776, 0.6671], ["N", 0.3001, 0.1503, 0.5053], ["N", 0.9127, 0.187, 0.7621], ["N", 0.8522, 0.6031, 0.6753], ["Al", 0.5692, 0.1126, 0.5892], ["Al", 0.6308, 0.8453, 0.585], ["N", 0.0743, 0.6208, 0.8168], ["N", 0.5784, 0.8331, 0.9527], ["Al", 0.8551, 0.0924, 0.7133], ["Al", 0.0266, 0.0676, 0.7602], ["N", 0.6847, 0.1006, 0.799], ["Al", 0.1488, 0.3829, 0.636], ["N", 0.6759, 0.5422, 0.9559], ["Al", 0.5973, 0.2341, 0.8063], ["Al", 0.9526, 0.7091, 0.7978], ["N", 0.2938, 0.8014, 0.8182], ["Al", 0.617, 0.405, 0.9282], ["Al", 0.1799, 0.71, 0.8454], ["N", 0.4662, 0.0182, 0.914], ["N", 0.52, 0.4081, 0.483], ["Al", 0.3645, 0.9106, 0.579], ["Al", 0.4437, 0.6452, 0.5757], ["Al", 0.3654, 0.3619, 0.5019], ["N", 0.0131, 0.6677, 0.5747], ["Al", 0.0669, 0.6411, 0.9196], ["Al", 0.7976, 0.3335, 0.856], ["Al", 0.9965, 0.1773, 0.8776], ["Al", 0.7629, 0.87, 0.7287], ["Al", 0.4004, 0.1703, 0.547], ["Al", 0.5033, 0.3601, 0.7309], ["Al", 0.5883, 0.681, 0.9313], ["N", 0.1343, 0.1419, 0.7248], ["Al", 0.146, 0.1282, 0.5245], ["Al", 0.0959, 0.9103, 0.9133], ["N", 0.8302, 0.6023, 0.8072], ["N", 0.0511, 0.2641, 0.6426], ["N", 0.7059, 0.5819, 0.5252], ["N", 0.7523, 0.3142, 0.5302], ["Al", 0.3948, 0.3337, 0.941], ["Al", 0.4478, 0.0784, 0.8619], ["N", 0.336, 0.3484, 0.7215], ["Al", 0.8195, 0.0472, 0.8935], ["N", 0.107, 0.4065, 0.5783], ["N", 0.8273, 0.3736, 0.456], ["N", 0.1652, 0.7138, 0.5152], ["N", 0.2035, 0.8597, 0.5927], ["Al", 0.049, 0.2426, 0.5835], ["Al", 0.9211, 0.3929, 0.9265], ["Al", 0.1859, 0.3115, 0.8924], ["N", 0.368, 0.8794, 0.9851], ["N", 0.1863, 0.8732, 0.7326], ["N", 0.6198, 0.2584, 0.6067], ["N", 0.1119, 0.2396, 0.8492], ["Al", 0.9192, 0.9193, 0.6525], ["Al", 0.6213, 0.9706, 0.9224], ["N", 0.6183, 0.7896, 0.8202], ["N", 0.0805, 0.9732, 0.5214], ["N", 0.5301, 0.2222, 0.7565], ["N", 0.8124, 0.0476, 0.523], ["N", 0.9187, 0.951, 0.7369], ["N", 0.2741, 0.8704, 0.9102], ["N", 0.3043, 0.7575, 0.666], ["N", 0.3558, 0.8936, 0.5247], ["N", 0.1509, 0.1185, 0.5807], ["Al", 0.1355, 0.1946, 0.9549], ["Al", 0.8215, 0.0354, 0.58], ["N", 0.6334, 0.9456, 0.7481], ["N", 0.5813, 0.6731, 0.6714], ["Al", 0.173, 0.7094, 0.5719], ["N", 0.2068, 0.6318, 0.892], ["N", 0.9495, 0.5438, 0.9007], ["Al", 0.3995, 0.1509, 0.7786], ["Al", 0.263, 0.61, 0.6447], ["N", 0.2654, 0.2211, 0.7917], ["Al", 0.3625, 0.0096, 0.4869], ["N", 0.9731, 0.5107, 0.5001], ["N", 0.1041, 0.0019, 0.803], ["Al", 0.5645, 0.6644, 0.7281], ["Al", 0.6218, 0.2638, 0.5027], ["N", 0.2842, 0.0573, 0.864], ["N", 0.1007, 0.5421, 0.6469], ["N", 0.5091, 0.5181, 0.7396], ["Al", 0.2446, 0.0224, 0.7136], ["Al", 0.2887, 0.6209, 0.4968], ["Al", 0.1916, 0.1212, 0.8272], ["N", 0.7053, 0.6876, 0.8948], ["Al", 0.9586, 0.5326, 0.843], ["Al", 0.4247, 0.8651, 0.9328], ["N", 0.6751, 0.9983, 0.6046], ["Al", 0.6565, 0.9814, 0.6627], ["N", 0.7999, 0.3288, 0.6533], ["N", 0.3679, 0.5161, 0.6666], ["N", 0.5586, 0.1427, 0.5338], ["Al", 0.2105, 0.2783, 0.7442], ["N", 0.1697, 0.0335, 0.9557], ["N", 0.4689, 0.9577, 0.8277], ["N", 0.4253, 0.6764, 0.9241], ["N", 0.5104, 0.9303, 0.6743], ["N", 0.0317, 0.2477, 0.5224], ["Al", 0.2687, 0.4454, 0.5675], ["Al", 0.5256, 0.5265, 0.6576], ["Al", 0.1999, 0.8689, 0.5088], ["Al", 0.3428, 0.5322, 0.9025], ["N", 0.9932, 0.685, 0.7424], ["Al", 0.8929, 0.7785, 0.576], ["N", 0.4039, 0.0729, 0.5916], ["N", 0.4476, 0.7736, 0.7463], ["N", 0.3611, 0.015, 0.7516], ["Al", 0.0891, 0.1323, 0.6722], ["N", 0.4771, 0.4252, 0.8997], ["N", 0.8554, 0.4478, 0.7397], ["Al", 0.7898, 0.4558, 0.7912], ["N", 0.7667, 0.399, 0.9031], ["Al", 0.7358, 0.7162, 0.6568], ["Al", 0.1888, 0.3448, 0.8168], ["N", 0.9337, 0.9257, 0.5959], ["N", 0.2923, 0.4523, 0.9498], ["Al", 0.9284, 0.9489, 0.4998], ["Al", 0.2727, 0.1322, 0.6186], ["N", 0.8919, 0.3999, 0.9801], ["N", 0.8805, 0.193, 0.5872], ["N", 0.2137, 0.0295, 0.6591], ["N", 0.5379, 0.3013, 0.9606], ["Al", 0.4662, 0.7914, 0.6536], ["Al", 0.8167, 0.1759, 0.8064], ["Al", 0.8723, 0.2033, 0.5281], ["Al", 0.3518, 0.5127, 0.7236], ["N", 0.704, 0.3414, 0.8124], ["Al", 0.7336, 0.7227, 0.7948], ["N", 0.2886, 0.599, 0.5884], ["N", 0.2851, 0.2934, 0.6318], ["N", 0.7251, 0.7122, 0.7416], ["Al", 0.4939, 0.8152, 0.5045], ["N", 0.9577, 0.9942, 0.4462], ["Al", 0.7305, 0.7394, 0.5097], ["N", 0.9846, 0.0156, 0.8875], ["N", 0.279, 0.2246, 0.9288], ["N", 0.5417, 0.3617, 0.6761], ["N", 0.6213, 0.7073, 0.4657], ["N", 0.038, 0.2807, 0.9203], ["Al", 0.8176, 0.461, 0.5217], ["Al", 0.7709, 0.3219, 0.5894], ["N", 0.3, 0.6699, 0.4424], ["Al", 0.5683, 0.569, 0.4966], ["N", 0.8447, 0.181, 0.8607], ["N", 0.3967, 0.3371, 0.5561], ["Al", 0.2706, 0.7201, 0.9314], ["N", 0.7467, 0.7284, 0.5991], ["Al", 0.9961, 0.9239, 0.84], ["N", 0.1615, 0.6441, 0.9717], ["N", 0.8418, 0.4726, 0.5818], ["N", 0.6999, 0.1242, 0.6936], ["Al", 0.1921, 0.8657, 0.649], ["N", 0.8703, 0.8281, 0.8226], ["N", 0.8871, 0.7859, 0.5156], ["N", 0.5147, 0.971, 0.4728], ["Al", 0.4199, 0.3468, 0.8588]]}, "structure_after_r2scan": {"lattice_angstrom": [[11.592, 0.0, 0.0], [0.0, 11.592, 0.0], [0.0, 0.0, 34.137]], "sites_fractional": [["Ge", 0.0904, 0.0047, 0.4312], ["Ge", 0.2716, 0.2897, 0.4312], ["Ge", 0.9315, 0.4551, 0.4454], ["Ge", 0.2442, 0.7955, 0.4231], ["Ge", 0.5413, 0.0509, 0.4314], ["Ge", 0.7408, 0.2551, 0.426], ["Ge", 0.4683, 0.3954, 0.4272], ["Ge", 0.6701, 0.734, 0.4225], ["Ge", 0.1148, 0.3687, 0.3869], ["Sn", 0.3671, 0.1328, 0.385], ["Ge", 0.1205, 0.8749, 0.3729], ["Sn", 0.3817, 0.5889, 0.3961], ["Ge", 0.6251, 0.3598, 0.3782], ["Sn", 0.8791, 0.0936, 0.4], ["Ge", 0.6125, 0.8975, 0.3808], ["Sn", 0.8616, 0.623, 0.3919], ["Ge", 0.9944, 0.2373, 0.3456], ["Ge", 0.2511, 0.9985, 0.3371], ["Ge", 0.9921, 0.7423, 0.3393], ["Ge", 0.2396, 0.4943, 0.343], ["Ge", 0.4988, 0.2463, 0.3369], ["Ge", 0.7553, 0.9999, 0.3412], ["Ge", 0.4914, 0.7459, 0.3449], ["Ge", 0.7449, 0.4966, 0.3405], ["Ge", 0.125, 0.125, 0.2985], ["Ge", 0.375, 0.375, 0.2985], ["Ge", 0.125, 0.625, 0.2985], ["Ge", 0.375, 0.875, 0.2985], ["Ge", 0.625, 0.125, 0.2985], ["Ge", 0.875, 0.375, 0.2985], ["Ge", 0.625, 0.625, 0.2985], ["Ge", 0.875, 0.875, 0.2985], ["Ge", 0.0041, 0.9959, 0.2575], ["Ge", 0.2459, 0.2541, 0.2575], ["Ge", 0.0041, 0.4959, 0.2575], ["Ge", 0.2459, 0.7541, 0.2575], ["Ge", 0.5041, 0.9959, 0.2575], ["Ge", 0.7459, 0.2541, 0.2575], ["Ge", 0.5041, 0.4959, 0.2575], ["Ge", 0.7459, 0.7541, 0.2575], ["Ge", 0.125, 0.375, 0.2136], ["Sn", 0.375, 0.125, 0.2136], ["Ge", 0.125, 0.875, 0.2136], ["Sn", 0.375, 0.625, 0.2136], ["Ge", 0.625, 0.375, 0.2136], ["Sn", 0.875, 0.125, 0.2136], ["Ge", 0.625, 0.875, 0.2136], ["Sn", 0.875, 0.625, 0.2136], ["Ge", 0.0041, 0.2541, 0.1698], ["Ge", 0.2459, 0.9959, 0.1698], ["Ge", 0.0041, 0.7541, 0.1698], ["Ge", 0.2459, 0.4959, 0.1698], ["Ge", 0.5041, 0.2541, 0.1698], ["Ge", 0.7459, 0.9959, 0.1698], ["Ge", 0.5041, 0.7541, 0.1698], ["Ge", 0.7459, 0.4959, 0.1698], ["Ge", 0.125, 0.125, 0.1287], ["Ge", 0.375, 0.375, 0.1287], ["Ge", 0.125, 0.625, 0.1287], ["Ge", 0.375, 0.875, 0.1287], ["Ge", 0.625, 0.125, 0.1287], ["Ge", 0.875, 0.375, 0.1287], ["Ge", 0.625, 0.625, 0.1287], ["Ge", 0.875, 0.875, 0.1287], ["Ge", 0.005, 0.9927, 0.0867], ["Ge", 0.2427, 0.259, 0.086], ["Ge", 0.9909, 0.5082, 0.0857], ["Ge", 0.2552, 0.7443, 0.086], ["Ge", 0.4932, 0.0067, 0.0885], ["Ge", 0.7542, 0.2512, 0.0889], ["Ge", 0.5046, 0.4958, 0.0868], ["Ge", 0.7444, 0.7627, 0.0852], ["Ge", 0.1307, 0.3968, 0.0438], ["Sn", 0.3679, 0.1304, 0.0394], ["Ge", 0.123, 0.8626, 0.046], ["Sn", 0.394, 0.6283, 0.0365], ["Ge", 0.6318, 0.3701, 0.0477], ["Sn", 0.8788, 0.1229, 0.0399], ["Ge", 0.6343, 0.9111, 0.046], ["Sn", 0.8694, 0.6394, 0.0355], ["Ge", 0.9669, 0.3089, 0.0081], ["Ge", 0.2425, 0.9718, 0.0016], ["Ge", 0.0387, 0.7382, 0.9919], ["Ge", 0.2381, 0.5158, 0.9933], ["Ge", 0.5508, 0.2208, 0.0045], ["Ge", 0.7055, 0.0667, 0.9947], ["Ge", 0.497, 0.8155, 0.003], ["Ge", 0.7389, 0.4868, 0.9979], ["N", 0.6094, 0.8379, 0.5306], ["N", 0.6784, 0.9371, 0.8751], ["Al", 0.9836, 0.6323, 0.672], ["N", 0.6289, 0.1698, 0.4542], ["Al", 0.0907, 0.5474, 0.7647], ["Al", 0.6327, 0.2457, 0.6608], ["Al", 0.4906, 0.353, 0.5911], ["Al", 0.0066, 0.816, 0.7225], ["Al", 0.0639, 0.9502, 0.5769], ["Al", 0.824, 0.5943, 0.7324], ["Al", 0.879, 0.1959, 0.6408], ["Al", 0.4531, 0.9039, 0.7275], ["Al", 0.2978, 0.8872, 0.8585], ["Al", 0.6013, 0.9429, 0.8254], ["Al", 0.9378, 0.3239, 0.7699], ["Al", 0.7625, 0.5482, 0.9085], ["Al", 0.2085, 0.8972, 0.7821], ["Al", 0.6188, 0.9955, 0.5129], ["N", 0.0882, 0.378, 0.7677], ["N", 0.2139, 0.5918, 0.7377], ["N", 0.2479, 0.3904, 0.857], ["O", 0.0705, 0.8094, 0.8642], ["Al", 0.6073, 0.0875, 0.742], ["Al", 0.688, 0.5572, 0.5799], ["N", 0.4471, 0.1989, 0.8361], ["Al", 0.0645, 0.3846, 0.5204], ["Al", 0.7184, 0.7885, 0.8615], ["N", 0.2193, 0.4473, 0.5103], ["N", 0.7223, 0.0384, 0.9438], ["Al", 0.2799, 0.0416, 0.9189], ["Al", 0.2671, 0.7308, 0.7227], ["N", 0.4527, 0.778, 0.5974], ["N", 0.5315, 0.5085, 0.5982], ["N", 0.0141, 0.7922, 0.6669], ["Al", 0.8124, 0.4247, 0.6851], ["Al", 0.9852, 0.6521, 0.5178], ["N", 0.4205, 0.6335, 0.5189], ["Al", 0.3494, 0.3373, 0.6689], ["N", 0.219, 0.9184, 0.4572], ["Al", 0.4358, 0.7939, 0.802], ["N", 0.8953, 0.3749, 0.822], ["N", 0.0054, 0.7728, 0.941], ["Al", 0.9721, 0.5044, 0.5955], ["N", 0.7506, 0.8484, 0.6712], ["N", 0.9111, 0.0586, 0.6661], ["N", 0.2781, 0.1329, 0.5055], ["N", 0.8841, 0.1661, 0.7614], ["N", 0.8267, 0.5834, 0.6751], ["Al", 0.5461, 0.0953, 0.5887], ["Al", 0.6072, 0.8261, 0.5852], ["N", 0.0495, 0.6016, 0.8165], ["N", 0.5605, 0.8188, 0.9524], ["Al", 0.8305, 0.0745, 0.7126], ["Al", 0.9989, 0.048, 0.7601], ["N", 0.6544, 0.0716, 0.7968], ["Al", 0.1252, 0.3637, 0.6351], ["N", 0.6538, 0.5303, 0.954], ["Al", 0.5706, 0.2118, 0.8048], ["Al", 0.9269, 0.6891, 0.7978], ["N", 0.2684, 0.7843, 0.8179], ["Al", 0.5965, 0.391, 0.9266], ["Al", 0.1557, 0.6904, 0.8451], ["N", 0.4443, 0.004, 0.9136], ["N", 0.4995, 0.3922, 0.4835], ["Al", 0.3417, 0.8931, 0.5785], ["Al", 0.42, 0.6269, 0.5757], ["Al", 0.3442, 0.3474, 0.5017], ["N", 0.9909, 0.6505, 0.5742], ["Al", 0.0465, 0.6247, 0.9199], ["Al", 0.7778, 0.3114, 0.8557], ["Al", 0.9723, 0.1566, 0.8786], ["Al", 0.7416, 0.8486, 0.7267], ["Al", 0.3771, 0.1548, 0.5469], ["Al", 0.4784, 0.3437, 0.7301], ["Al", 0.5685, 0.6681, 0.9303], ["N", 0.1059, 0.1229, 0.7245], ["Al", 0.1242, 0.1103, 0.5242], ["Al", 0.074, 0.8909, 0.913], ["N", 0.8031, 0.5827, 0.807], ["N", 0.0273, 0.2452, 0.6418], ["N", 0.6844, 0.5643, 0.5242], ["N", 0.7316, 0.2958, 0.5294], ["Al", 0.3769, 0.3186, 0.94], ["Al", 0.4185, 0.0641, 0.8617], ["N", 0.3105, 0.3295, 0.7214], ["Al", 0.7976, 0.0285, 0.8946], ["N", 0.0844, 0.3879, 0.5776], ["N", 0.8047, 0.3718, 0.4561], ["N", 0.1431, 0.6989, 0.5147], ["N", 0.1813, 0.8427, 0.5923], ["Al", 0.0252, 0.2242, 0.583], ["Al", 0.8996, 0.3786, 0.9268], ["Al", 0.1649, 0.2948, 0.8911], ["N", 0.3564, 0.8723, 0.986], ["N", 0.1595, 0.8551, 0.7327], ["N", 0.5969, 0.241, 0.6056], ["N", 0.0845, 0.2223, 0.8502], ["Al", 0.8957, 0.9, 0.6517], ["Al", 0.5984, 0.9566, 0.9229], ["N", 0.5957, 0.7788, 0.8182], ["N", 0.0588, 0.9551, 0.5211], ["N", 0.5044, 0.2046, 0.7551], ["N", 0.7883, 0.0284, 0.5228], ["N", 0.8917, 0.9312, 0.7359], ["N", 0.2519, 0.8582, 0.9116], ["N", 0.2797, 0.7399, 0.6659], ["N", 0.336, 0.8756, 0.5238], ["N", 0.1272, 0.1003, 0.5803], ["Al", 0.1239, 0.1758, 0.9527], ["Al", 0.7979, 0.0166, 0.5799], ["N", 0.6065, 0.9299, 0.7386], ["N", 0.5559, 0.6549, 0.6713], ["Al", 0.1502, 0.6933, 0.5715], ["N", 0.1864, 0.6148, 0.8919], ["N", 0.9291, 0.5268, 0.9007], ["Al", 0.3712, 0.1377, 0.7777], ["Al", 0.2372, 0.5915, 0.6444], ["N", 0.235, 0.2017, 0.7912], ["Al", 0.3439, 0.9954, 0.4869], ["N", 0.9526, 0.4957, 0.5005], ["N", 0.0765, 0.9836, 0.8031], ["Al", 0.5379, 0.6465, 0.7282], ["Al", 0.6003, 0.2469, 0.5027], ["N", 0.2566, 0.0405, 0.8646], ["N", 0.0749, 0.5229, 0.646], ["N", 0.482, 0.5007, 0.7407], ["Al", 0.2155, 0.0046, 0.7139], ["Al", 0.2658, 0.6043, 0.4968], ["Al", 0.1637, 0.1031, 0.8277], ["N", 0.6838, 0.6704, 0.8926], ["Al", 0.9356, 0.5135, 0.8431], ["Al", 0.405, 0.8495, 0.9333], ["N", 0.6508, 0.9798, 0.6042], ["Al", 0.6346, 0.9642, 0.6624], ["N", 0.7768, 0.3111, 0.6522], ["N", 0.3428, 0.4985, 0.6662], ["N", 0.5358, 0.1253, 0.5334], ["Al", 0.183, 0.2597, 0.7436], ["N", 0.1542, 0.0209, 0.9578], ["N", 0.4405, 0.9386, 0.8297], ["N", 0.4046, 0.666, 0.9233], ["N", 0.4866, 0.9114, 0.6741], ["N", 0.0083, 0.2294, 0.5219], ["Al", 0.2449, 0.4298, 0.5667], ["Al", 0.5002, 0.5088, 0.6568], ["Al", 0.1794, 0.8533, 0.508], ["Al", 0.3276, 0.5213, 0.9036], ["N", 0.9665, 0.6655, 0.7422], ["Al", 0.8697, 0.7596, 0.5757], ["N", 0.3811, 0.0554, 0.5913], ["N", 0.4204, 0.7568, 0.7462], ["N", 0.3342, 0.9987, 0.7514], ["Al", 0.0633, 0.1138, 0.6718], ["N", 0.4563, 0.4103, 0.8973], ["N", 0.8289, 0.4278, 0.7393], ["Al", 0.7665, 0.4344, 0.7917], ["N", 0.7468, 0.3823, 0.9023], ["Al", 0.7113, 0.6958, 0.656], ["Al", 0.16, 0.3258, 0.8161], ["N", 0.9106, 0.9071, 0.5952], ["N", 0.2825, 0.4408, 0.9507], ["Al", 0.9062, 0.9299, 0.5], ["Al", 0.2485, 0.1139, 0.6184], ["N", 0.8679, 0.3971, 0.98], ["N", 0.8568, 0.174, 0.5864], ["N", 0.1886, 0.011, 0.659], ["N", 0.521, 0.2871, 0.9587], ["Al", 0.4413, 0.7692, 0.6534], ["Al", 0.7856, 0.1545, 0.8056], ["Al", 0.8492, 0.1837, 0.5282], ["Al", 0.3255, 0.4943, 0.7234], ["N", 0.6872, 0.3092, 0.8108], ["Al", 0.7074, 0.7026, 0.7943], ["N", 0.2642, 0.5825, 0.5881], ["N", 0.2626, 0.275, 0.6313], ["N", 0.6995, 0.6943, 0.7411], ["Al", 0.4712, 0.7936, 0.5044], ["N", 0.937, 0.9767, 0.4464], ["Al", 0.7084, 0.7219, 0.5101], ["N", 0.9628, 0.996, 0.8887], ["N", 0.2609, 0.2108, 0.9269], ["N", 0.5171, 0.3462, 0.675], ["N", 0.5942, 0.6948, 0.4657], ["N", 0.0173, 0.2623, 0.9239], ["Al", 0.7955, 0.4422, 0.52], ["Al", 0.7475, 0.3041, 0.5883], ["N", 0.2818, 0.6572, 0.4431], ["Al", 0.5452, 0.5508, 0.4971], ["N", 0.8215, 0.1582, 0.8602], ["N", 0.3731, 0.3211, 0.5558], ["Al", 0.2488, 0.7069, 0.9304], ["N", 0.723, 0.7089, 0.5984], ["Al", 0.9733, 0.905, 0.8407], ["N", 0.1481, 0.633, 0.9718], ["N", 0.8191, 0.4541, 0.5807], ["N", 0.6759, 0.1083, 0.6917], ["Al", 0.1676, 0.8476, 0.6485], ["N", 0.8492, 0.8079, 0.8236], ["N", 0.8644, 0.7682, 0.5156], ["N", 0.4978, 0.9599, 0.4723], ["Al", 0.3935, 0.3324, 0.8569]]}, "definitions": "The barrier for holes is the channel's valence edge less the insulator's, and that for electrons is the insulator's conduction edge less the channel's. By our own rule, the glass's valence edge passes over one filled level for every 20 anions, which in oxides usually puts it 0.2 to 0.7 eV under the highest, and with nitrogen can put it further. Its conduction edge passes over up to as many empty levels that are spread over fewer than ten atoms.", "notes_on_the_results": {"caveats": ["The channel has next to no gap in this calculation, and any that the real one has would lower the barrier for electrons."], "why_null": "Most of this design's stacks have no gap, so charge can cross their interfaces and pin the line-up. The mean barriers are left null, as are those of each stack with no gap."}, "run_times": ["r²SCAN and HSE06 on the channel's crystal in our DFT code (8 atoms): 55 s on 16 vCPUs (Intel Xeon).", "melt, quench and vibrations of the glass with PET-MAD, 6 runs (142 atoms): 3,089 to 3,964 s each on 4 vCPUs (AMD EPYC).", "r²SCAN relaxation of the glass in our DFT code, 6 runs (142 atoms): 77 to 174 s each on 16 vCPUs (AMD EPYC, Intel Xeon).", "levels of the glass in our DFT code, once with HSE06 and twice with dielectric-dependent PBE0, 6 runs (142 atoms): 147 to 551 s each on 16 vCPUs (AMD EPYC, Intel Xeon).", "melt and quench of the insulator on the channel with PET-MAD, 10 runs (289 atoms): 606 to 1,936 s each on 16 vCPUs (AMD EPYC, Intel Xeon).", "r²SCAN relaxation of the stack in our DFT code, 10 runs (289 atoms): 290 to 806 s each on 16 vCPUs (AMD EPYC, Intel Xeon)."]}